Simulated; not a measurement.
{"formula": "Ba6Mg7H26", "space_group": "Immm", "property": "band gap under pressure", "method": {"name": "r²SCAN, from cells of slightly less and more volume with the shape and atoms relaxed, at 0 K", "program": "dft", "known_error": "In our tests of r²SCAN on nine mostly stiff crystals without moments, the gap's dE/d ln V was on average 1.0 eV from the measured one and its dE/dP 7 meV per GPa, though a soft crystal's error per GPa can be many times that."}, "notes": ["The remaining notes are on the crystal's structure and ground state.", "The gap in r²SCAN is typically 20 to 30% too narrow, by our tests."], "caution": "Some of these results are doubtful; see the notes after them.", "structure": {"cell": {"a": 5.779, "b": 11.901, "c": 14.907}, "sites": [["Ba", "4i", 0, 0, 0.144], ["Ba", "8l", 0, 0.2407, 0.3525], ["Mg", "2b", 0, 0.5, 0.5], ["Mg", "4f", 0.2546, 0.5, 0], ["Mg", "4g", 0, 0.2415, 0], ["Mg", "4j", 0.5, 0, 0.2813], ["H", "4i", 0, 0, 0.4108], ["H", "4j", 0.5, 0, 0.129], ["H", "4j", 0.5, 0, 0.4132], ["H", "8l", 0, 0.2244, 0.127], ["H", "8n", 0.2497, 0.1147, 0], ["H", "8n", 0.2645, 0.3378, 0], ["H", "16o", 0.2311, 0.3878, 0.2455]], "relaxed_in": "r²SCAN", "starting_structure": "a calculated one from the Materials Project"}, "values": {"gap_slope_with_pressure_meV_per_GPa": 15.0, "gap_slope_with_log_volume_eV": -0.59, "least_direct_gap_slope_with_log_volume_eV": -1.65, "hydrostatic_bulk_modulus_GPa": 39.1}, "ground_state": {"method": "r²SCAN", "program": "dft", "energy_above_hull_meV_per_atom": 0, "band_gap_eV": 3.55, "magnetic_order": "none"}, "notes_on_the_results": {"notes": ["With 2% less and more volume (steps of 0.02 in ln V), and the shape and atoms relaxed, the pressure changes by +0.81 and −0.75 GPa, which is a bulk modulus of 39.1 GPa. Each 1% of volume changes a by 0.24%, b by 0.29% and c by 0.47%.", "The r²SCAN gap changes by +12 meV when squeezed and by −12 meV when stretched, so dE/d ln V is −0.59 eV and dE/dP is 15.0 meV per GPa.", "The least direct gap changes by +33 meV when squeezed and by −33 meV when stretched, so its dE/d ln V is −1.65 eV and its dE/dP is 42.1 meV per GPa.", "A slope of under 1 eV in the volume is within the method's error, so even its sign is unsure."]}, "run_times": {"this_property": ["r²SCAN relaxation in a fixed cell, 6 runs (39 atoms, 80 k-points): from 18 s (3 steps) to 31 s (5 steps) on 16 vCPUs (AMD EPYC), summing to 2.4 min.", "r²SCAN single point with band energies, 3 runs (39 atoms, 24 k-points, bands at 45 k-points): 11 to 17 s each on 16 vCPUs (AMD EPYC), summing to 40 s.", "Together these used 49 vCPU-minutes."]}}